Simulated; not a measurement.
{"material": "amorphous C₄₅N₂₃Si₁₇H₁₅ at 3.127 g/cm³", "nominal_atomic_percent": {"C": 45.0, "H": 15.0, "N": 23.0, "Si": 17.0}, "how_its_cells_were_made": "Learned potentials (NEPs) cooled 6 melts of about 112 atoms (starting temperature 4000 K) at 8.8 to 35 K/ps, at the stated density. Of several coolings of each, the amorphous one of lowest energy was annealed by the learned potential PET-MAD. The amorphous ones were 6 from NEP89. VASP, in r²SCAN+rVV10 without spin, then relaxed each glass's atoms at 0 K. Springs hindered gas molecules from forming while it was hot. The density is an input. So fast a quench leaves far more dangling bonds than a real film has, and the composition may really crystallise or unmix.", "caution": "Some of these results are doubtful; see the notes after them.", "cell": "Number 1 of 6. One cell's values scatter about the glass's.", "atoms_in_the_cell": {"C": 50, "H": 17, "N": 25, "Si": 19}, "structure": {"method": "A learned potential's quench, last relaxed in r²SCAN+rVV10 by our DFT code.", "cubic_cell_side_angstrom": 9.273, "positions_angstrom": {"C": [[1.53, 0.13, 3.39], [0.4, 3.06, 5.09], [2.44, 7.06, 5.61], [0.48, 0.65, 2.28], [8.88, 0.2, 1.07], [7.22, 3.68, 4.65], [0.91, 0.28, 4.79], [2.37, 6.01, 3.45], [1.81, 3.36, 4.56], [2.39, 5.84, 4.77], [2.37, 2.33, 2.43], [2.42, 4.48, 5.42], [2.27, 3.61, 3.15], [4.79, 4.42, 4.34], [8.34, 3.87, 8.57], [9.26, 1.22, 9.19], [0.18, 2.54, 0.81], [8.76, 5.39, 5.4], [6.82, 2.22, 5.0], [6.87, 2.68, 3.59], [8.15, 3.03, 1.48], [1.41, 4.61, 6.63], [6.2, 4.72, 4.67], [3.89, 3.94, 5.49], [8.61, 7.58, 4.25], [7.61, 7.4, 6.5], [9.24, 1.66, 4.57], [0.45, 5.77, 6.41], [7.76, 2.08, 2.58], [8.51, 4.4, 2.04], [7.98, 1.27, 5.24], [0.24, 4.99, 1.07], [0.17, 8.3, 5.32], [0.95, 2.04, 2.01], [0.62, 3.22, 6.6], [8.6, 2.98, 7.37], [8.22, 0.67, 6.65], [2.65, 1.23, 3.48], [6.53, 6.02, 4.67], [2.63, 4.82, 2.65], [0.43, 3.88, 0.05], [2.62, 2.0, 4.87], [9.11, 1.72, 3.08], [1.91, 0.91, 5.66], [8.58, 4.13, 4.92], [8.37, 1.53, 7.88], [1.08, 7.19, 6.3], [7.84, 6.52, 5.13], [8.39, 8.62, 6.32], [7.32, 3.27, 0.31]], "H": [[7.07, 4.81, 7.35], [4.38, 4.32, 6.37], [6.56, 4.0, 0.59], [5.95, 2.91, 3.13], [7.84, 8.29, 3.94], [1.58, 9.05, 7.31], [2.55, 7.91, 4.93], [4.4, 5.35, 3.99], [1.32, 2.49, 6.94], [4.7, 3.69, 3.55], [9.23, 6.16, 2.96], [1.16, 5.12, 1.62], [7.58, 0.43, 4.66], [7.79, 3.16, 6.69], [1.0, 0.97, 8.85], [9.02, 4.29, 2.99], [7.61, 4.99, 2.23]], "N": [[3.3, 0.86, 0.27], [1.02, 7.66, 7.69], [3.14, 2.99, 7.98], [6.82, 8.24, 2.23], [2.73, 5.64, 9.01], [5.76, 2.74, 7.41], [5.56, 6.97, 4.32], [5.37, 5.93, 1.54], [3.84, 2.48, 5.46], [7.2, 7.39, 9.08], [7.62, 5.08, 8.17], [3.64, 7.09, 6.4], [4.06, 8.23, 2.49], [5.15, 1.34, 2.24], [6.22, 0.58, 0.09], [2.06, 7.84, 1.09], [6.24, 7.71, 6.83], [9.23, 7.18, 2.94], [4.77, 0.47, 7.25], [2.14, 0.6, 6.88], [5.11, 5.31, 8.14], [4.47, 3.54, 0.75], [9.27, 6.28, 0.39], [4.95, 0.16, 4.86], [4.46, 7.75, 8.95]], "Si": [[5.81, 8.63, 8.26], [8.22, 7.79, 1.25], [3.42, 1.27, 7.9], [4.7, 3.65, 8.3], [1.96, 4.17, 8.28], [5.03, 7.94, 5.64], [3.94, 6.5, 7.95], [6.83, 0.64, 1.71], [3.88, 5.02, 1.29], [6.72, 1.92, 8.53], [8.55, 6.56, 7.89], [1.48, 6.93, 9.13], [4.31, 0.44, 3.36], [3.57, 8.56, 0.85], [6.27, 5.95, 9.24], [1.8, 7.65, 2.77], [5.49, 7.29, 2.65], [3.88, 2.06, 1.36], [5.27, 1.59, 5.94]]}}, "density": {"method": "It's an input.", "g_per_cm3": 3.13}, "pressure": {"method": "The static pressure at that density, in r²SCAN+rVV10 by our DFT code.", "known_error": "It was within 1.5 GPa of VASP's in 19 films. It depends on the quench, and isn't a prediction of a deposited film's stress.", "caution": "Some of these results are doubtful; see the notes after them.", "gpa": 13.0, "notes_on_the_results": {"caution": ["At this density the quenched network is strongly compressed, so the values below aren't those of a film that is free of stress."]}}, "thermal_conductivity": {"method": "Calculated by the harmonic theory of Allen and Feldman, in r²SCAN+rVV10 without spin, by our plane-wave PAW DFT code. That relaxed the cell's atoms again at its volume, to 0.003 eV/Å, and found its force constants by perturbation theory, at 500 eV and the k-point (¼, ¼, ¼). They were interpolated to 4×4×4 wavevectors, with the long-ranged forces of the Born charges. A mode's diffusivity sums its couplings to the others by the heat flux, and we gave that sum's delta function a Gaussian's standard deviation of 2.5 meV, which is four spacings of the lower half of the modes. The modes have Bose–Einstein statistics, and the structure is frozen at every temperature. Anharmonicity, the long free paths of sound waves, any electrons' heat and a film's interfaces are left out.", "known_error": "It failed its check, and can read far too low. For 17 films of silicon nitride, silicon and carbon at room temperature, it gave a median 0.7 of the measured value, and 0.4 to 1.0 for eight in ten. It told them apart no better than one constant does. Hydrogenated silicon came out at a third of the measured value, and a bulk diamond-like carbon at under a tenth. Three carbon films read 0.8 to 1.5 at room temperature, and 0.4 to 0.9 at 100 K.", "cautions": ["Some of these results are doubtful; see the notes after them."], "at_300_k_w_per_m_k": 1.48, "along_x_y_and_z_at_300_k_w_per_m_k": [1.37, 1.57, 1.49], "by_temperature_w_per_m_k": {"100 K": 0.449, "150 K": 0.782, "200 K": 1.07, "250 K": 1.3, "300 K": 1.48, "400 K": 1.73, "500 K": 1.89, "600 K": 2.0}, "notes_on_the_results": {"cautions": ["In this cell, halving or doubling the Gaussian changes the value at 300 K by 12%.", "In this cell, halving or doubling the Gaussian changes the value at 100 K by 32%."]}}, "dielectric_response": {"method": "Perturbation theory in r²SCAN+rVV10 by our DFT code, on a shifted 2×2×2 mesh, with the ions' part from the harmonic modes at Γ. One soft mode can dominate that part in a cell.", "known_error": "These weren't checked against measurements, and defect levels in a quenched cell's gap can inflate them. In 16 cells the electronic constant was a median 7% above that of a method in VASP, and the static one 11%.", "electronic_dielectric_constant": 5.89, "static_dielectric_constant": 10.2, "mean_born_charges_e": {"C": -0.12, "H": 0.12, "N": -2.47, "Si": 3.45}}, "notes_on_the_results": {"caution": ["Some or all of this glass's cells have partly unmixed, into domains about as wide as a cell. So the values can depend on the cell's size, and needn't be a uniform glass's."]}, "run_times": ["r²SCAN+rVV10 relaxation, perturbation theory with a field and Allen–Feldman sums in our DFT code (111 atoms): 481 s on 16 vCPUs (AMD EPYC)."]}